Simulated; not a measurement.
{"formula": "Li3SbS4", "space_group": "I-42m", "property": "refractive index and optical absorption", "method": {"name": "r²SCAN by independent particles, moved to HSE06's gap, without excitons, local fields, phonons or spin–orbit coupling", "program": "dft", "known_error": "In our tests on 54 crystals with direct gaps over 1.2 eV, it missed the refractive index measured below the gap by 3% on average, while Abbe numbers were about a quarter too high, and absorption near the edge was often only half the measured."}, "notes": ["If p, d or f levels of Sb form a band edge, spin–orbit coupling mixes them, which can brighten a weak or forbidden transition, though not one that parity forbids.", "The onsets share the error of HSE06's gap. In our tests on 150 semiconductors to which it gave 1 to 4 eV, HSE06 missed the measured gap by 0.3 eV on average, and was up to about 1 eV too narrow in ionic ones.", "Coordinates of k are in the reciprocal axes of the conventional cell.", "The remaining notes are on the crystal's structure and ground state.", "The gap in r²SCAN is typically 20 to 30% too narrow, by our tests."], "structure": {"cell": {"a": 5.653, "c": 10.911}, "sites": [["Li", "2a", 0, 0, 0], ["Li", "4d", 0, 0.5, 0.25], ["Sb", "2b", 0, 0, 0.5], ["S", "8i", 0.2389, 0.2389, 0.3746]], "relaxed_in": "r²SCAN", "starting_structure": "a calculated one from the Materials Project"}, "values": {"refractive_index_at_long_wavelengths": 2.11, "electronic_permittivity": 4.47, "refractive_index_at_589_nm": 2.21, "refractive_index_at_589_nm_by_polarisation": {"across c": 2.2, "along c": 2.24}, "birefringence_at_long_wavelengths": 0.033, "birefringence_at_589_nm": 0.045, "abbe_number": 14, "onset_of_direct_absorption_at_1_per_μm_eV": 3.4, "onset_above_band_gap_eV": 0.07, "onset_of_direct_absorption_at_10_per_μm_eV": 3.61, "direct_absorption_at_589_nm_per_μm": 0, "efficiency_of_an_ideal_solar_cell_0.5_μm_thick_by_direct_absorption_percent": 1.7}, "ground_state": {"method": "r²SCAN", "program": "dft", "energy_above_hull_meV_per_atom": 0, "magnetic_order": "none"}, "notes_on_the_results": {"notes": ["Every transition is moved up by 0.70 eV, which makes the least direct gap 3.37 eV, as in HSE06. The band gap in HSE06 is 3.33 eV, and without phonons nothing is absorbed between the two.", "The transition across r²SCAN's least direct gap, at the zone-boundary point k = (0.5, 0.5, 0), is weak: its Kane energy 2|p|²/m is 0.06 eV, as a mean over polarisations (0.09 across c and 0.00 along c). The first transition at that point whose mean Kane energy is 1 eV or more lies 0.55 eV higher.", "The polarisations' onsets lie close together: their spread, from where one reaches 1 per μm to where all do, is 0.02 eV.", "Up to 10 eV, the mean ε₂, smoothed by 0.1 eV, has peaks of 3.2 at 3.8 eV, 2.5 at 4.4 eV, 8.5 at 6.9 eV and 8.0 at 9.3 eV."]}, "run_times": {"this_property": ["HSE06 single point with band energies (8 atoms, 75 k-points, bands at 4 k-points): 15 s on 16 vCPUs (Intel Xeon).", "r²SCAN single point with independent-particle optics (8 atoms, 5×5×5 k-mesh, 58 bands, k·p interpolation between the k-points): 39 s on 4 vCPUs (Intel Xeon).", "r²SCAN single point with independent-particle optics (8 atoms, 5×5×5 k-mesh, 1 k-point for the optics, 16 empty bands): 10 s on 4 vCPUs (Intel Xeon).", "Together these used 7.3 vCPU-minutes."]}}